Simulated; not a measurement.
{"formula": "Ca2Pt5P2", "space_group": "P4/mmm", "property": "relaxed structure and formation energy", "method": {"name": "r²SCAN", "program": "our DFT code", "known_error": "On compounds other than oxides and halides in our tests, it missed measured formation enthalpies by 0.06 eV per atom and volumes by 1.6% on average. Its competing phases and elements may have used any of our builds. Put on one zero, their energies agreed within 0.13 meV per atom in nine of ten, but about one magnetic run in fifty ended in another state."}, "notes": ["A learned potential took the relaxation's first steps, and DFT finished it. No distortion of lower symmetry was looked for, except any that an order of spins or orbitals brings, so the crystal may be unstable against one.", "The values with spin–orbit coupling rest on a further run, with no atom moved. All the others leave it out. In our tests on six compounds, our DFT code and VASP differed by 0.01 eV per atom on average in the coupling's effect on the formation energy.", "The hull is built from a list of measured and predicted phases of these elements, in the same method. Most of those were relaxed by a learned potential and then loosely by DFT, which in a few left the potential's cell as it was.", "In our tests the cohesive energies of 22 transition metals missed by 0.4 eV per atom on average, and a compound carries its elements' errors in proportion.", "The states at the Fermi level are averaged over about 0.1 eV.", "A label such as Ca1 counts that element's sites, in the structure's order.", "The formation energy is relative to fcc Ca, fcc Pt and black P (measured enthalpies usually start from red P or else from white P, which lies higher).", "Our list of phases has no other structure of this formula, so none was compared."], "values": {"formation_energy_eV_per_atom": -0.934, "energy_above_hull_meV_per_atom": 86, "cohesive_energy_eV_per_atom": 5.31, "band_gap_eV": 0.0, "states_at_fermi_level_per_eV_per_atom": 0.26, "unenhanced_sommerfeld_coefficient_mJ_per_K2_per_mol_of_atoms": 0.61, "density_g_per_cm3": 12.42, "volume_Å3_per_atom": 16.6, "magnetic_order": "none", "formation_energy_with_spin_orbit_eV_per_atom": -0.896, "band_gap_with_spin_orbit_eV": 0.0, "states_at_fermi_level_with_spin_orbit_per_eV_per_atom": 0.28, "dimensions_of_bonding": 3, "is_polar": false, "nearest_neighbours_Å": {"P–P": 2.22, "Pt–P": 2.38, "Ca–Pt": 2.93}, "neighbours": {"Ca1": "12 Pt at 2.93 Å [cuboctahedron]", "Ca2": "8 Pt at 3.08 Å and 8 P at 3.13 Å", "Pt1": "4 Ca at 2.93 Å and 8 Pt at 2.93 Å", "Pt2": "2 P at 2.38 Å (121° apart), 6 Pt at 2.93 Å and 4 Ca (2 at 2.93 and 2 at 3.08 Å)", "P": "1 P at 2.22 Å, 4 Pt at 2.38 Å and 4 Ca at 3.13 Å"}, "lowest_mixture_of_other_formulas": [{"formula": "CaPt3P", "space_group": "P4/nmm", "share_of_atoms": 0.833, "formation_energy_eV_per_atom": -0.967, "structure_is_by_analogy": true}, {"formula": "CaPtP", "space_group": "Pmc2_1", "share_of_atoms": 0.167, "formation_energy_eV_per_atom": -1.29, "structure_is_from": "the Materials Project"}], "energy_above_that_mixture_meV_per_atom": 86}, "structure": {"cell": {"a": 4.14, "c": 8.719}, "sites": [["Ca", "1a", 0, 0, 0], ["Ca", "1b", 0, 0, 0.5], ["Pt", "1c", 0.5, 0.5, 0], ["Pt", "4i", 0, 0.5, 0.2383], ["P", "2h", 0.5, 0.5, 0.3729]], "relaxed_in": "r²SCAN", "before_relaxation": {"source": "a calculated one from the Alexandria database", "space_group": "P4/mmm", "cell": {"a": 4.183, "c": 8.738}, "sites": [["Ca", "1a", 0, 0, 0], ["Ca", "1b", 0, 0, 0.5], ["Pt", "1c", 0.5, 0.5, 0], ["Pt", "4i", 0, 0.5, 0.2386], ["P", "2h", 0.5, 0.5, 0.3713]]}}, "notes_on_the_results": {"notes": ["Through its 8 P, Ca2 shares faces with 4 Ca, and edges with 4 Ca. That count leaves out Pt.", "No lower state came from starting with parallel spins.", "Its electrons could fill whole bands, but these overlap the next by at least 0.90 eV."]}, "run_times": {"relaxation_and_ground_state": ["The learned potential PET-MAD, first guess at the structure, which DFT may not use (9 atoms): 12 s on 4 vCPUs (AMD EPYC).", "Our DFT code, r²SCAN single point, 5 runs (9 atoms): from 10 s (216 k-points, light settings) to 19 s (216 k-points, spin-polarised, light settings) on 4 vCPUs (AMD EPYC), summing to 65 s.", "Our DFT code, r²SCAN relaxation (9 atoms, 294 k-points, 5 steps): 17 s on 4 vCPUs (AMD EPYC).", "Our DFT code, r²SCAN relaxation (9 atoms, 576 k-points, 5 steps): 9 s on 16 vCPUs (AMD EPYC).", "Our DFT code, r²SCAN single point with band energies (9 atoms, 294 k-points, bands at 158 k-points): 11 s on 16 vCPUs (AMD EPYC).", "Our DFT code, r²SCAN single point with density of states (9 atoms, 128 k-points, 1,024-point k-mesh for the density of states): 20 s on 4 vCPUs (AMD EPYC).", "Our DFT code, r²SCAN+SOC single point with density of states (9 atoms, 128 k-points, 1,024-point k-mesh for the density of states): 21 s on 16 vCPUs (AMD EPYC).", "Together these used 19 vCPU-minutes."]}}